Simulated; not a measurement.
{"formula": "Zn2MoO4(SeO3)", "space_group": "P2_1", "property": "the band gap as a Kohn–Sham gap plus an explicit derivative discontinuity", "method": {"name": "the GLLB-SC potential, starting from the crystal as relaxed in r²SCAN", "program": "GPAW 26.7.0", "run_in": "GLLB-SC", "in_general": "Kuisma and colleagues' potential (2010) models exact exchange, and jumps when an electron is added. It runs self-consistently on the ground state's structure, in any antiferromagnetic order, without spin–orbit coupling. Against measured gaps (Tran and Blaha's list, 2017), at measured cells, ours err by 0.35 eV without bias for 29 common s–p semiconductors. They average 0.8 eV too high for 19 wide-gap insulators, and 0.9 too low for four copper(I) compounds. GPAW gives the levels and the discontinuity, and our own scripts find the band edges. Any check in JDFTx uses pseudopotentials from an atomic solver of our own, since it can't read GPAW's files."}, "structure": {"cell": {"a": 5.146, "b": 8.321, "c": 7.228, "beta": 98.66}, "sites": [["Zn", "2a", 0.0345, 0, 0.2726], ["Zn", "2a", 0.4394, 0.1767, 0.9853], ["Mo", "2a", 0.4272, 0.665, 0.4836], ["Se", "2a", 0.0391, 0.8783, 0.8854], ["O", "2a", 0.1664, 0.3426, 0.9512], ["O", "2a", 0.2043, 0.6993, 0.8799], ["O", "2a", 0.2206, 0.514, 0.5517], ["O", "2a", 0.2522, 0.846, 0.4498], ["O", "2a", 0.2594, 0.9773, 0.0489], ["O", "2a", 0.2946, 0.1869, 0.338], ["O", "2a", 0.478, 0.109, 0.7327]], "relaxed_in": "r²SCAN", "starting_structure": "a measured one from the Crystallography Open Database"}, "values": {"band_gap_in_GLLB-SC_in_eV": 5.74, "excess_of_the_least_direct_gap_over_the_band_gap_in_GLLB-SC_in_eV": 0}, "notes_on_the_results": {"notes": ["Band gap in GLLB-SC, by GPAW, on the structure that r²SCAN gave: 5.74 eV, direct, at Γ.", "The Kohn–Sham levels lie 4.34 eV apart, and the derivative discontinuity raises the empty ones by 1.40 eV.", "Band gap in r²SCAN itself, by our DFT code in the ground state: 4.16 eV, direct, at Γ."]}, "run_times": {"this_calculation": ["GPAW, GLLB-SC ground state and band-edge search (22 atoms, 36 k-points): 11 min on 16 vCPUs (AMD EPYC)."]}}